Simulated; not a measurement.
{"formula": "La3Si2", "space_group": "P4/mbm", "property": "relaxed structure and ground state", "method": {"name": "rev-vdW-DF2", "program": "VASP 6.6.1", "in_general": "The crystal is relaxed with density functional theory in VASP, a plane-wave PAW code, using rev-vdW-DF2, a nonlocal van der Waals functional, with spin. DFT starts from a learned potential's guess (PET-MAD or PET-OMat) where that lies near the starting structure, and from the starting structure too where the guess goes far. A few collinear magnetic orders are tried wherever a moment survives, and the relaxation keeps the starting symmetry unless such an order lowers it. All this is at 0 K, for perfectly ordered crystals, without zero-point energy, spin–orbit coupling or a Hubbard U. VASP gives the energies, forces and stresses, and our own optimiser moves the atoms and the cell, with the stress corrected for the finite cutoff."}, "values": {"volume_Å3_per_atom": 27.38, "density_g_per_cm3": 5.74, "formation_energy_eV_per_atom": -0.646, "band_gap_eV": 0.0, "magnetic_order": "none"}, "structure": {"cell": {"a": 7.883, "c": 4.406}, "sites": [["La", "2a", 0, 0, 0], ["La", "4h", 0.1768, 0.6768, 0.5], ["Si", "4g", 0.3902, 0.8902, 0]], "relaxed_in": "rev-vdW-DF2", "starting_structure": "a calculated one from the Materials Project", "before_relaxation": {"space_group": "P4/mbm", "cell": {"a": 7.956, "c": 4.459}, "sites": [["La", "2a", 0, 0, 0], ["La", "4h", 0.1759, 0.6759, 0.5], ["Si", "4g", 0.391, 0.891, 0]]}}, "notes_on_the_results": {"notes": ["Relaxed La₃Si₂: space group P4/mbm, 10 atoms in the primitive cell, 27.38 Å³ per atom, 5.74 g/cm³", "Neighbours: La1 has 4 Si at 3.20 Å and 8 La at 3.65 Å. La2 has 6 Si (4 at 3.20 and 2 at 3.24 Å) and 5 La (4 at 3.65 and 1 at 3.94 Å). Si has 1 Si at 2.45 Å and 8 La (6 at 3.20 and 2 at 3.24 Å).", "Formation energy: −0.646 eV per atom, from double hcp La (space group P6_3/mmc) and Si (space group Fd-3m).", "Magnetism: no moments. No lower state came from starting with parallel or opposed spins.", "Band gap (rev-vdW-DF2): none, so it is a metal. The density of states at the Fermi level, averaged over about 0.1 eV, is 1.28 per eV per atom."]}, "run_times": {"this_calculation": ["VASP, rev-vdW-DF2 single point, 8 runs (10 atoms): from 68 s (16 k-points, spin-polarised, light settings) to 2.5 min (80 k-points, spin-polarised, light settings) on 16 vCPUs, summing to 14 min.", "VASP, rev-vdW-DF2 single point, 3 runs (20 atoms, 54 k-points, spin-polarised, light settings): 2.8 to 3.4 min each on 32 vCPUs, summing to 9.4 min.", "The learned potential PET-OMat, finite-difference Hessian to precondition DFT's relaxation (10 atoms): 10 s on 4 vCPUs (AMD EPYC).", "VASP, rev-vdW-DF2 relaxation (10 atoms, 72 k-points, 4 steps): 4.5 min on 16 vCPUs (Intel Xeon).", "VASP, rev-vdW-DF2 single point with band energies (10 atoms, 160 k-points, bands at 54 k-points): 3.8 min on 16 vCPUs (Intel Xeon).", "Together these used 11 vCPU-hours."]}}